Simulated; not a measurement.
{"formula": "VCo6Ga", "space_group": "P4/mmm", "property": "magnetic moments under pressure", "method": {"name": "r²SCAN, from cells of slightly less and more volume with the shape and atoms relaxed, at 0 K", "program": "dft", "known_error": "In our tests of r²SCAN on three strongly magnetic metals, the net moment's fall with pressure was within 12% of the measured one in two of them, but three times too small in YFe₂, and in 29 crystals whose d ln m/d ln V was 1 or more, another meta-GGA found no magnetic order in half, and typically differed by a factor of two in the rest."}, "notes": ["The remaining notes are on the crystal's structure and ground state.", "r²SCAN puts the magnetic metals Cr, Fe and Co too low in energy beside many of their compounds, so one that has been made can seem unstable, most of all where that element is among its competing phases.", "r²SCAN can give a metal moments that are too large, or that the real one lacks, and can choose the wrong order."], "structure": {"cell": {"a": 3.568, "c": 7.095}, "sites": [["V", "1a", 0, 0, 0], ["Co", "1c", 0.5, 0.5, 0], ["Co", "1d", 0.5, 0.5, 0.5], ["Co", "4i", 0, 0.5, 0.2457], ["Ga", "1b", 0, 0, 0.5]], "relaxed_in": "r²SCAN", "starting_structure": "a guess, made by putting other elements into another crystal's structure, and relaxing or resizing it with learned potentials"}, "values": {"log_moment_slope_with_log_volume": 1.72, "hydrostatic_bulk_modulus_GPa": 142}, "ground_state": {"method": "r²SCAN", "program": "dft", "energy_above_hull_meV_per_atom": 130, "magnetic_order": "ferrimagnetic"}, "notes_on_the_results": {"notes": ["With 2% less and more volume (steps of 0.02 in ln V), and the shape and atoms relaxed, in the same magnetic order, the pressure changes by +2.85 and −2.83 GPa, which is a bulk modulus of 142 GPa. Each 1% of volume changes a by 0.25% and c by 0.51%.", "The integral of the spin density's size, which is 1.39 μB per atom, changes by −3.65% when squeezed and by +3.24% when stretched, so d ln m/d ln V is 1.72. The net moment changes by −0.211 and +0.193 μB per formula unit."]}, "run_times": {"this_property": ["r²SCAN relaxation in a fixed cell, 7 runs (8 atoms, 968 k-points, spin-polarised): from 13 s to 22 s (both of those: 3 steps) on 16 vCPUs (AMD EPYC), summing to 1.8 min."]}}